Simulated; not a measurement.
{"formula": "BaC2O4", "space_group": "P-1", "property": "relaxed structure and formation energy", "method": {"name": "r²SCAN", "program": "dft", "known_error": "On oxides and halides in our tests, it missed measured formation enthalpies by 0.07 eV per atom and volumes by 1% on average. Its competing phases and elements may have used any of our builds. Put on one zero, their energies agreed within 0.13 meV per atom in nine of ten, but about one magnetic run in fifty ended in another state."}, "notes": ["The hull is built from a list of measured and predicted phases of these elements, in the same method. Most of those were relaxed by a learned potential and then loosely by DFT, which in a few left the potential's cell as it was.", "A label such as C1 counts that element's sites, in the structure's order.", "The formation energy is relative to bcc Ba, graphite and O₂ molecules.", "The gap in r²SCAN is typically 20 to 30% too narrow, by our tests."], "values": {"formation_energy_eV_per_atom": -1.966, "energy_above_hull_meV_per_atom": 77, "cohesive_energy_eV_per_atom": 6.06, "band_gap_eV": 3.57, "gap_is_direct": false, "least_direct_gap_eV": 3.72, "density_g_per_cm3": 3.73, "volume_Å3_per_atom": 14.34, "magnetic_order": "none", "dimensions_of_bonding": 3, "is_polar": false, "nearest_neighbours_Å": {"C–O": 1.25, "Ba–O": 2.74}, "neighbours": {"Ba": "9 O (8 at 2.74 to 2.86 and 1 at 3.25 Å)", "C1 and C2": "2 O at 1.25 to 1.26 Å (125 to 127° apart) and 1 C at 1.56 to 1.57 Å", "O1, O2 and O3": "1 C at 1.25 to 1.26 Å and 2 Ba at 2.74 to 2.80 Å", "O4": "1 C at 1.26 Å and 3 Ba (1 at 2.78, 1 at 2.86 and 1 at 3.25 Å)"}, "shortest_distances_of_other_pairs_Å": {"Ba–C": 3.27}, "lowest_mixture_of_other_formulas": [{"formula": "BaCO3", "space_group": "Pnma", "share_of_atoms": 0.714, "formation_energy_eV_per_atom": -2.45, "structure_is_from": "the Materials Project"}, {"formula": "CO2", "space_group": "Pa-3", "share_of_atoms": 0.214, "formation_energy_eV_per_atom": -1.365, "structure_is_from": "the Materials Project"}, {"formula": "C", "share_of_atoms": 0.071}], "energy_above_that_mixture_meV_per_atom": 77}, "structure": {"cell": {"a": 4.553, "b": 5.121, "c": 8.802, "alpha": 79.41, "beta": 87.14, "gamma": 84.91}, "sites": [["Ba", "2i", 0.1461, 0.0074, 0.2533], ["C", "2i", 0.3659, 0.4993, 0.56], ["C", "2i", 0.3704, 0.6008, 0.0175], ["O", "2i", 0.2027, 0.7123, 0.5522], ["O", "2i", 0.2088, 0.5332, 0.1351], ["O", "2i", 0.3373, 0.2864, 0.6535], ["O", "2i", 0.3425, 0.8214, 0.9268]], "relaxed_in": "r²SCAN", "before_relaxation": {"source": "a calculated one from the Alexandria database", "space_group": "P-1", "cell": {"a": 4.616, "b": 5.068, "c": 9.443, "alpha": 77.69, "beta": 85.35, "gamma": 84.22}, "sites": [["Ba", "2i", 0.1332, 0.0128, 0.2546], ["C", "2i", 0.3666, 0.5025, 0.5584], ["C", "2i", 0.3719, 0.609, 0.0115], ["O", "2i", 0.1946, 0.717, 0.5434], ["O", "2i", 0.2073, 0.5552, 0.1263], ["O", "2i", 0.3482, 0.2917, 0.6571], ["O", "2i", 0.3494, 0.8245, 0.9145]]}}, "notes_on_the_results": {"notes": ["DFT reaches this structure both by itself and after a learned potential has taken the relaxation's first steps. No distortion of lower symmetry was looked for, except any that an order of spins or orbitals brings, so the crystal may be unstable against one.", "Through its 9 O, Ba shares edges with 5 Ba, and corners with 2 Ba. That count leaves out C.", "Another structure of this formula, one from the Materials Project in space group P2_12_12_1, lies 11 meV per atom above the crystal.", "No moments survive from a start with parallel spins.", "The band gap is indirect, from a point near k = (0.46, 0.22, −0.34) to the zone-boundary point k = (0, 0.5, 0). The least direct gap lies at the zone-boundary point k = (0, 0.5, 0). Here k is in the reciprocal axes of the conventional cell."]}, "run_times": {"relaxation_and_ground_state": ["The learned potential PET-MAD, first guess at the structure, which DFT may not use (14 atoms): 18 s on 4 vCPUs (AMD EPYC).", "r²SCAN single point, 2 runs (14 atoms): 8 s (60 k-points, spin-polarised) and 11 s (192 k-points) on 16 vCPUs (AMD EPYC).", "r²SCAN single point (14 atoms, 50 k-points, spin-polarised): 16 s on 4 vCPUs (AMD EPYC).", "r²SCAN relaxation, 3 runs (14 atoms): from 6 s (36 k-points, 2 steps) to 9 s (60 k-points, 6 steps) on 16 vCPUs (AMD EPYC), summing to 23 s.", "r²SCAN single point with band energies (14 atoms, 60 k-points, bands at 133 k-points): 11 s on 16 vCPUs (AMD EPYC).", "r²SCAN single point with band energies, 2 runs (14 atoms, 60 k-points): 13 s (bands at 15 k-points) and 14 s (bands at 30 k-points) on 4 vCPUs (AMD EPYC).", "Together these used 18 vCPU-minutes."]}}